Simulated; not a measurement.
{"formula": "VNi6Zn", "space_group": "P4/mmm", "property": "orbital make-up of the electronic states", "method": {"name": "r²SCAN, with Löwdin's projections of the states", "program": "our DFT code", "known_error": "In our tests on 61 crystals, our DFT code and VASP agreed within 0.05 eV on a centre and 1 point on a share nine times in ten, but another choice of orbitals often changes a share by 10 to 60% of itself, and typically moves a centre by 0.1 eV, or by 0.3 for an early metal's d and 0.7 for a metal's p."}, "notes": ["Our DFT code projects the states on free atoms' orbitals, made orthogonal by Löwdin's method, and our own script averages over energy, so counts and shares are approximate.", "A shell's centre is the mean energy of the middle 80% of its filled states, over all its element's atoms, and its marks are the means around their 10% and 90% points. Its count includes its share of the bonds, so a formally empty shell has one too.", "In our tests against measurement (in arXiv:1505.05245 and arXiv:2007.11150), r²SCAN put the d states of Zn and Cd 1.6 to 3.2 eV too high.", "Energies are from the Fermi level, and states are counted down to −12 eV, or −17 for V 3d and Zn 3d. A shell may have gaps between its marks, so its centre is a mean and needn't be a level. Weight in a distant band can pull a mark far out, and the centre too.", "Densities of states are of both spins, and are converged to about 5%, except beside narrow peaks and in dips. Those at the Fermi level are averaged over about 0.1 eV, so beside a steep edge they take in its tail.", "The rest of the states lies in shells that aren't named, such as most elements' outer s, or in no orbital, as between the atoms. Most metals' empty p shells aren't projected on, so their neighbours' counts and shares take in part of that weight."], "caution": "The crystal's structure or ground state is in some doubt; see the notes after the results.", "structure": {"cell": {"a": 3.532, "c": 6.979}, "sites": [["V", "1a", 0, 0, 0], ["Ni", "1c", 0.5, 0.5, 0], ["Ni", "1d", 0.5, 0.5, 0.5], ["Ni", "4i", 0, 0.5, 0.2448], ["Zn", "1b", 0, 0, 0.5]], "relaxed_in": "r²SCAN", "starting_structure": "a calculated one from the Alexandria database"}, "values": {"filled_shells": {"V 3d": {"electrons_per_atom": 3.9, "centre_eV": -2.81, "lower_mark_eV": -4.7, "upper_mark_eV": -0.9}, "Ni 3d": {"electrons_per_atom": 8.9, "centre_eV": -2.07, "lower_mark_eV": -3.9, "upper_mark_eV": -0.6}, "Zn 3d": {"electrons_per_atom": 10.0, "centre_eV": -7.29, "lower_mark_eV": -7.5, "upper_mark_eV": -6.5}}, "states_at_the_fermi_level_per_eV_per_atom": 0.6, "mean_states_per_eV_per_atom_in_ranges_from_the_fermi_level": {"−1.5 to 0 eV": 1.73, "−0.3 to 0 eV": 0.81, "0 to 0.3 eV": 0.4, "0 to 1.5 eV": 0.84}, "shares_at_the_fermi_level_percent": {"Ni 3d": 85, "V 3d": 8, "the rest": 7}, "states_at_the_fermi_level_per_eV_per_atom_of_its_element": {"V 3d": 0.36, "Ni 3d": 0.68, "Zn 3d": 0.008}}, "ground_state": {"method": "r²SCAN", "program": "our DFT code", "energy_above_hull_meV_per_atom": 0, "magnetic_order": "ferrimagnetic", "kind_of_order_is_decided_in_this_method": false}, "notes_on_the_results": {"notes": ["Within 1.5 eV of the Fermi level the density of states, per eV and atom and averaged over about 0.1 eV, is highest (2.49) at −1.15 eV. Within 1.5 eV of the Fermi level it is lowest (0.23) at +0.30 eV.", "The remaining notes are on the crystal's structure and ground state.", "The magnetic order is undecided, since the lowest states are too close to rank with confidence. DFT often gives a metal weak moments that the real one lacks, so this one's may not be real."]}, "run_times": {"this_property": ["Our DFT code, r²SCAN single point with density of states (8 atoms, 500 k-points, 3,610-point k-mesh for the density of states, spin-polarised): 35 s on 16 vCPUs (AMD EPYC)."]}}